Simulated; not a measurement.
{"formula": "Ta5Fe6Al", "space_group": "Immm", "property": "plasma frequency and Fermi velocity", "method": {"name": "r²SCAN", "program": "The DFT code and BoltzTraP2 26.3.1", "known_error": "In our tests on 28 metals, its plasma frequencies missed the measured ones by 13% in the median and were mostly too high, most of all in the magnets Fe and FeSn, at 1.7 and 2.6 times the measured."}, "notes": ["BoltzTraP2 interpolated the bands from 1905 irreducible k-points. The sums over the Fermi surface are at 300 K, without spin–orbit coupling. The plasma frequency is Drude's, unscreened. All electrons are taken to have one mean free path λ, which isn't calculated. Correlations that make electrons heavier are left out.", "These are the figures of the magnetic order that is given, and can change much with that order.", "The remaining notes are on the crystal's structure and ground state.", "r²SCAN puts the magnetic metals Cr, Fe and Co too low in energy beside many of their compounds, so one that has been made can seem unstable, most of all where that element is among its competing phases.", "r²SCAN can give a metal moments that are too large, or that the real one lacks, and can choose the wrong order."], "values": {"plasma_frequency_eV": 2.57, "rms_fermi_velocity_1e5_m_per_s": 2.35, "resistivity_times_mean_free_path_1e-16_ohm_m2": 18.9, "lowest_plasma_frequency_eV": 2.33, "highest_plasma_frequency_eV": 2.68, "resistivity_times_mean_free_path_along_best_axis_1e-16_ohm_m2": 17.4, "resistivity_times_mean_free_path_along_worst_axis_1e-16_ohm_m2": 22.2}, "structure": {"cell": {"a": 4.317, "b": 5.946, "c": 13.026}, "sites": [["Ta", "2a", 0, 0, 0], ["Ta", "4i", 0, 0, 0.3383], ["Ta", "4j", 0.5, 0, 0.1678], ["Fe", "4h", 0, 0.252, 0.5], ["Fe", "8l", 0, 0.2497, 0.1663], ["Al", "2d", 0.5, 0, 0.5]], "relaxed_in": "r²SCAN", "starting_structure": "a guess, made by putting other elements into a known structure and scaling its cell"}, "ground_state": {"method": "r²SCAN", "program": "dft", "energy_above_hull_meV_per_atom": 64, "magnetic_order": "antiferromagnetic"}, "notes_on_the_results": {"notes": ["The plasma frequency is 2.68 eV along a, 2.68 along c and 2.33 along b, with a root mean square of 2.57. On their own k-mesh, these sums have 0.63 states per eV and atom at the Fermi level.", "The resistivity times λ is 17.4 × 10⁻¹⁶ Ω m² along a, 17.9 along c and 22.2 along b, with a harmonic mean of 18.9."]}, "run_times": {"this_property": ["r²SCAN single point with band energies, 22 runs (24 atoms, 288 k-points, spin-polarised): from 48 s (bands at 50 k-points) to 3.8 min (bands at 273 k-points) on 16 vCPUs, summing to 54 min.", "BoltzTraP2, band interpolation and Boltzmann transport, 5 runs (24 atoms): from 5 s (24 bands, 50 irreducible k-points) to 23 s (24 bands, 1,905 irreducible k-points) on 4 vCPUs (Intel Xeon), summing to 46 s.", "Together these used 14 vCPU-hours."]}}